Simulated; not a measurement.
{"formula": "C12H12Br2CdN2O2", "space_group": "P-1", "property": "point defect", "of": {"defect": "C vacancy", "site": ["C", "2i", 0.409, 0.8349, 0.5164]}, "method": {"name": "HSE06 supercell at one k-point, with the atoms held where r²SCAN+rVV10 left them after a search in PBEsol, and corrected for its size", "program": "VASP 6.6.1, with our DFT code for the band gap and the permittivities, and pydefect 0.10.1 for the correction"}, "notes": ["Charges from +2 to −2 were calculated, in a supercell of 124 atoms whose images lie 10.7 Å apart. There, at one mean-value k-point, away from Γ, VASP relaxed twelve defect structures with PBEsol, and then, with r²SCAN+rVV10, the best at each charge that the defect held. A relaxation stops, often at its first step in the second functional, once it is predicted to gain under 4 meV more in the first or 8 meV in the second, and that gain is counted. One that runs out of steps may have up to 50 meV left. The size correction (after Kumagai and Oba) uses a static permittivity of 4.1 to 5.9 by axis. Of three sites it is on the one that is lowest at a charge of 0, by 0.48 and 1.00 eV in PBEsol. Its other charges were started only there, and on another site its levels may differ. Of the six sites that C has, only three were calculated.", "Only the nearest neighbours are listed, so longer bonds may be left out.", "The remaining notes are on the crystal's structure and ground state.", "The gap in r²SCAN+rVV10 is typically 20 to 30% too narrow, by our tests."], "caution": "Some of these results are doubtful; see the notes after them.", "values": {"host_band_gap_eV": 3.48, "stable_charges": [1, 0], "transition_levels": [{"charges": "+1/0", "above_valence_band_eV": 0.05, "below_conduction_band_eV": 3.43}]}, "structure": {"cell": {"a": 4.011, "b": 7.966, "c": 9.972, "alpha": 83.56, "beta": 83.28, "gamma": 84.32}, "sites": [["N", "2i", 0.0224, 0.2136, 0.7972], ["H", "2i", 0.0359, 0.6003, 0.0653], ["H", "2i", 0.0717, 0.909, 0.6873], ["H", "2i", 0.1689, 0.4154, 0.332], ["H", "2i", 0.1951, 0.5907, 0.7535], ["H", "2i", 0.3896, 0.6125, 0.1505], ["H", "2i", 0.3374, 0.7063, 0.5263], ["Cd", "1a", 0, 0, 0], ["C", "2i", 0.0242, 0.508, 0.7216], ["C", "2i", 0.1151, 0.6182, 0.1634], ["C", "2i", 0.1921, 0.2382, 0.6802], ["C", "2i", 0.264, 0.9472, 0.6072], ["C", "2i", 0.3555, 0.1132, 0.5914], ["C", "2i", 0.409, 0.8349, 0.5164], ["O", "2i", 0.2161, 0.4004, 0.6263], ["Br", "2i", 0.4208, 0.188, 0.1024]], "relaxed_in": "r²SCAN+rVV10", "starting_structure": "a measured one from the Crystallography Open Database"}, "ground_state": {"method": "r²SCAN+rVV10", "program": "our DFT code", "energy_above_hull_meV_per_atom": 217, "magnetic_order": "none"}, "notes_on_the_results": {"notes": ["VASP then ran HSE06 on three of the defect's structures and on the perfect cell, with the atoms held. Those are the states that were stable in r²SCAN or might become so, and the hybrid hasn't tested any other charge. The valence-band top is the perfect cell's highest level, moved by r²SCAN's step from its k-point to the true top, and the gap of 3.5 eV is HSE06's by our DFT code.", "As the Fermi level rises through the gap, the defect's charge goes from +1 to 0. (+1/0) lies 0.05 eV above the valence-band top and 3.43 eV below the conduction-band bottom. No negative state was found to be stable in the gap (though the crossing (0/−1) lies only 0.08 eV inside the conduction band).", "Counting from the valence-band top, the study from r²SCAN+rVV10's energies, in the same gap, has (+1/0) at 0.19 eV. Not all of that study's levels are settled.", "At a charge of 0, one H atom nearby moves 2.0 Å, into the empty site, and then has 1 C at 1.10 Å, while one other H atom moves 1.5 Å towards the site, and 3 atoms have between them formed 1 C–H bond of 1.10 Å and 1 C–C bond of 1.51 Å. At a charge of +1, with one unpaired electron and 63% of the atoms' spin on two N and two C, one H atom nearby moves 2.1 Å, into the empty site, and then has 1 C at 1.11 Å, while one other H atom moves 1.4 Å towards the site, and 3 atoms have between them formed 1 C–H bond of 1.11 Å and 1 C–C bond of 1.50 Å.", "The level (+1/0) lies so near the valence-band top that the charge +1 may not be stable. In the study in r²SCAN, the last hole at a charge of +1 is bound hardly more deeply, if at all, than one that traps itself in the perfect crystal, which gains 0.23 eV with its self-interaction avoided. So it may belong or pass to the host, and that charge may not be stable. HSE06 often makes so wide a gap too narrow, by a few tenths of an eV or, in the widest, by over 2 eV, so levels may lie further from one edge or both than is given, and one just inside the true gap may be missed."], "on_the_method": {"known_error": "This sort of defect wasn't checked systematically, but donors' levels deeper than 0.1 eV were 0.3 eV from measured ones on average, and anion vacancies' 0.5 eV."}}, "run_times": {"this_property": ["Our DFT code, r²SCAN single point, 2 runs (31 atoms): 7 s (36 k-points) and 19 s (144 k-points) on 16 vCPUs (AMD EPYC).", "Our DFT code, r²SCAN single point with band energies, 3 runs (31 atoms, 36 k-points): from 6 s (bands at 15 k-points) to 15 s (bands at 114 k-points) on 16 vCPUs (AMD EPYC), summing to 30 s.", "Our DFT code, HSE06 single point with band energies (31 atoms, 36 k-points, bands at 2 k-points): 3.4 min on 16 vCPUs (AMD EPYC).", "Our DFT code, r²SCAN single point with band energies (31 atoms, 64 k-points, bands at 4 k-points): 8 s on 16 vCPUs (AMD EPYC).", "Our DFT code, r²SCAN DFPT Γ-point phonons, permittivity and Born charges with their ground state (31 atoms, 56 k-points, further k-points of its own for the field's response): 85 s on 16 vCPUs (AMD EPYC).", "pydefect, finite-size charge corrections, 13 runs: 2 to 4 s each on 4 vCPUs, summing to 37 s.", "Its runs, timed or not, include those on the perfect crystal, and the semilocal search for the defect's structures."]}}